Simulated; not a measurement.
{"formula": "Rb3TeS2", "space_group": "P-62m", "property": "relaxed structure and formation energy", "method": {"name": "r²SCAN+rVV10", "program": "dft"}, "notes": ["A learned potential took the relaxation's first steps, and DFT finished it. No distortion of lower symmetry was looked for, except any that an order of spins or orbitals brings, so the crystal may be unstable against one.", "The values with spin–orbit coupling rest on a further run, with no atom moved. All the others leave it out.", "The hull is built from a list of measured and predicted phases of these elements, in the same method. Most of those were relaxed by a learned potential and then loosely by DFT, which in a few left the potential's cell as it was.", "A label such as Rb1 counts that element's sites, in the structure's order.", "The formation energy is relative to bcc Rb, trigonal Te and orthorhombic S₈.", "Our list of phases has no other structure of this formula, so none was compared.", "Without spin–orbit coupling, a narrow gap in r²SCAN+rVV10 of a compound of Sb, Te, Hg or Tl can be too wide as well as too narrow.", "With spin–orbit coupling a gap in r²SCAN+rVV10 is usually too narrow, so it needn't be nearer the real one than the gap without."], "values": {"formation_energy_eV_per_atom": -1.045, "energy_above_hull_meV_per_atom": 42, "cohesive_energy_eV_per_atom": 2.9, "band_gap_eV": 0.77, "gap_is_direct": false, "least_direct_gap_eV": 1.16, "density_g_per_cm3": 3.23, "volume_Å3_per_atom": 38.4, "magnetic_order": "none", "formation_energy_with_spin_orbit_eV_per_atom": -1.043, "band_gap_with_spin_orbit_eV": 0.58, "least_direct_gap_with_spin_orbit_eV": 1.18, "dimensions_of_bonding": 3, "is_polar": false, "nearest_neighbours_Å": {"S–S": 2.15, "Te–Te": 2.77, "Rb–S": 3.24}, "neighbours": {"Rb1": "4 S at 3.24 Å and 2 Te at 3.58 Å", "Rb2": "4 S at 3.55 Å and 2 Te at 3.73 Å", "Te": "1 Te at 2.77 Å and 6 Rb (3 at 3.58 and 3 at 3.73 Å)", "S": "1 S at 2.15 Å and 6 Rb (3 at 3.24 and 3 at 3.55 Å)"}, "lowest_mixture_of_other_formulas": [{"formula": "Rb2S2", "space_group": "P-62m", "share_of_atoms": 0.4, "formation_energy_eV_per_atom": -1.103, "structure_is_from": "the Materials Project"}, {"formula": "Rb2TeS2", "space_group": "Cmc2_1", "share_of_atoms": 0.333, "formation_energy_eV_per_atom": -0.995, "structure_is_by_analogy": true}, {"formula": "Rb5Te3", "space_group": "I4/m", "share_of_atoms": 0.267, "formation_energy_eV_per_atom": -1.175, "structure_is_by_analogy": true}], "energy_above_that_mixture_meV_per_atom": 42}, "structure": {"cell": {"a": 9.24, "c": 6.233}, "sites": [["Rb", "3f", 0.3388, 0, 0], ["Rb", "3g", 0.6246, 0, 0.5], ["Te", "2e", 0, 0, 0.2779], ["S", "4h", "1/3", "2/3", 0.1723]], "relaxed_in": "r²SCAN+rVV10", "before_relaxation": {"source": "a calculated one from the Open Quantum Materials Database", "space_group": "P-62m", "cell": {"a": 9.381, "c": 6.279}, "sites": [["Rb", "3f", 0.3404, 0, 0], ["Rb", "3g", 0.6247, 0, 0.5], ["Te", "2e", 0, 0, 0.2768], ["S", "4h", "1/3", "2/3", 0.1722]]}}, "notes_on_the_results": {"notes": ["The relaxed crystal is itself among the listed phases, one from OQMD.", "No moments survive from a start with parallel spins.", "The band gap is indirect, from Γ to A. The least direct gap lies at A."], "on_the_method": {"known_error": "On compounds with a large volume per atom in our tests, it missed measured formation enthalpies by 0.06 eV per atom and volumes by 1.7% on average. Its competing phases and elements may have used any of our builds. Put on one zero, their energies agreed within 0.13 meV per atom in nine of ten, but about one magnetic run in fifty ended in another state."}}, "run_times": {"relaxation_and_ground_state": ["The learned potential PET-MAD, first guess at the structure, which DFT may not use (12 atoms): 10 s on 4 vCPUs (Intel Xeon).", "r²SCAN+rVV10 single point, 2 runs (12 atoms, 36 k-points): 17 s and 20 s (spin-polarised) on 4 vCPUs.", "r²SCAN+rVV10 relaxation, 2 runs (12 atoms): 47 s (96 k-points, 6 steps) and 73 s (80 k-points, 7 steps) on 4 vCPUs (Intel Xeon).", "r²SCAN+rVV10 single point with band energies, 2 runs (12 atoms, 80 k-points): 27 s (bands at 47 k-points) and 37 s (bands at 12 k-points) on 4 vCPUs.", "r²SCAN+rVV10+SOC single point with band energies (12 atoms, 36 k-points, bands at 8 k-points): 76 s on 4 vCPUs (Intel Xeon Platinum 8488C).", "r²SCAN+rVV10+SOC single point with band energies (12 atoms, 36 k-points, with a search for the band edges over many further k-points): 17 s on 16 vCPUs (AMD EPYC).", "Together these used 25 vCPU-minutes."]}}